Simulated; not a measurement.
{"reaction": "[Au(C₃H₄N₂)(H₂O)]⁺ + C₃H₄N₂ ⇌ [Au(C₃H₄N₂)₂]⁺ + H₂O", "what": "Binding of C₃H₄N₂, to give Au(I) with 2 × imidazole, at a net charge of +1", "ligand": {"name": "imidazole", "as_a_neutral_molecule": "C₃H₄N₂", "SMILES_without_its_movable_protons,_and_with_its_donors_numbered": "c1c[n-:1]c[n:2]1"}, "about": "An equilibrium in water at 25 °C and infinite dilution, of the sort that decides what wet etches, cleans and polishes dissolve and keep in solution. A complex here has one central atom, and is given in its lowest form found, with whatever number of bound waters that has. Ions and ligands are crossed to fill series, so many of these species would really precipitate, polymerise or react further, or form too slowly to be seen, and none of that is considered.", "series": ["Binding of C₃H₄N₂, to give M(I) with 2 × imidazole, at a net charge of +1", "Binding of L, with a charge of 0, to give Au(I) with 2 × L, at a net charge of +1", "Binding of C₃H₄N₂, to give Au(I) with n × imidazole, at a net charge of +1"], "method": {"solvent": "There are two models of the water, both inside a continuum. The fuller one gives each solute 12 explicit outer waters, beyond any that are bound to its centre. The other has no outer waters. The continuum has no hydrogen bonds, and hydrates small or highly charged ions too weakly, so without outer waters a reaction that neutralises charge is often too favourable by many powers of ten.", "structures": "The learned potential OrbMol-v2, with a cheap continuum and corrections from DFT, searched the number of bound waters, the donors, the protons' places, the shape and the conformation. The lowest forms were then relaxed in B3LYP-D4 by PySCF, in C-PCM water with SMD's radii, with def2-SVP on H to F, def2-TZVP on heavier atoms (less the main groups' f functions), and diffuse functions on N, chalcogens and halogens. They were ranked by their free energy in ωB97M-V, the main method, less 8 kJ/mol for each bound water, which is our estimate of its gain from outer waters. The lowest was given outer waters, as were any close second and any likely form with one or two more bound waters, which may last only among outer ones. The lowest of those was then taken, by that method and the potential's vibrations, or by DFT's own where those were in doubt. It's used in every method. The model with no outer waters uses the form from which that cluster was begun, which needn't be its own lowest. Except under its clusters, a species is described below as it is with no outer waters.", "outer_waters": "The learned potential searched about 250 arrangements of the outer waters on that form, and B3LYP-D4 relaxed the whole of the likeliest cluster in which the solute keeps its protons and ligands. Its vibrations are from one-sided differences of DFT's forces, less the potential's estimate of their anharmonic error. A solute X has the chemical potential of X(H₂O)₁₂, less that of (H₂O)₁₂ at a twelfth of the liquid's concentration. One minimum so stands for the liquid's many arrangements. Bound waters may come off as it relaxes, which leaves more than 12 outer ones, and those further ones are subtracted at water's own chemical potential. The solute's conformation isn't searched again among the waters, so it may keep an inner hydrogen bond that they would really open. A free ligand, or an ion with only water's ligands, usually has the mean of two or three independent searches. Any CCSD(T) value with outer waters is ωB97M-V's, plus what CCSD(T) changes in the reaction without them, in which each proton is for this counted as H₃O⁺ less H₂O. There is none if a species has another form among the waters.", "free_energies": "All methods share the terms for nuclear motion: a rigid rotor with B3LYP-D4's unscaled harmonic vibrations, from differences of its forces, with Grimme's free-rotor entropy for modes under about 100 cm⁻¹. Small imaginary wavenumbers, which waters' nearly free turns often give, count as real. The terms include the spin's multiplicity and the symmetry number, which for a complex and its clusters is that of its donors on the nearest ideal polyhedron, halved if it's chiral and its ligand isn't. A linear complex has the whole molecule's, if that is larger. Other forms, conformers and orbital degeneracy aren't counted. Solutes are at 1 mol/L, and water is the pure liquid.", "energies": "Final energies are single points by PySCF, in the def2-TZVPD basis with density fitting, in SMD's continuum of water at 25 °C, with SMD18's radii for Br and I and at least 2 Å for each metal. Elements past Kr have def2's scalar-relativistic core potentials, and there is no other relativity, no spin–orbit coupling and no counterpoise correction. The second continuum is C-PCM, with 1.2 times the van der Waals radii (1.32 Å for H, and at least 2.4 Å for metals) and no surface tensions. The values in a vacuum are on the same structures. There most ions with two or more negative charges don't bind their last electrons, which only the basis holds in. CCSD(T) is a composite estimate of its basis limit in a vacuum, with ωB97M-V's solvation energy added: Hartree–Fock in quadruple zeta, MP2's correlation extrapolated from triple and quadruple zeta (both by PySCF), and Psi4's DLPNO-CCSD(T) less its local MP2 in triple zeta, with its normal cut-offs, but for a tight one on pairs and looser ones on triples. The bases are jun-cc-pV(n+d)Z for H, B to F and Al to Cl, cc-pwCVnZ for the d block, and aug-cc-pwCVnZ less its highest diffuse shell for the heavier p block, with core potentials from Cu on. The d block's outer cores and the heavier p block's d shells are correlated, and other cores are frozen. On 14 small reactions of ours, the local approximation was 0.014 eV (0.6% of their mean size) from canonical CCSD(T) on average, and at most 0.04 eV (3%), and bound every complex a little too weakly.", "water": "With outer waters, a water molecule's chemical potential is the step from (H₂O)₁₂ to (H₂O)₁₃, by the means of about 16 searches of each. Without them, it's that of one molecule in the continuum, at 55.34 mol/L.", "properties": "Charges, spins and Wiberg's bond orders are of ωB97M-V's orbitals in SMD, in intrinsic atomic orbitals that are built on the free atoms' Hartree–Fock orbitals. The frontier levels are that calculation's too, where the lowest empty one is often a diffuse state, and the dipole is about the centre of mass.", "tests": "Of 464 species that were searched again with twice the starts, 13 came out over 14 kJ/mol lower with outer waters, which is 2.5 powers of ten in a constant, and 13 as much higher. The largest fall was 25 kJ/mol. Of 925 searches of outer waters on ions that had several, 1 ended over 25 kJ/mol above their middle one, or the lower of two. Such a stray is left out, but wouldn't be noticed in a complex with a ligand, which nearly always has only one. In 189 reactions with no outer waters, ωB97M-V/def2-QZVPPD was 2.9 kJ/mol from the main method on average (4.2% of their free energies' mean size). In 189 reactions with no outer waters, ωB97M-V by Psi4 was 0.9 kJ/mol from the main method on average (1.3% of their free energies' mean size).", "runs": "The runs below include those on rival forms, whose warnings needn't apply to the forms that are used."}, "results": [{"model": "with 12 outer waters", "equation": "[Au(C₃H₄N₂)(H₂O)]⁺ + C₃H₄N₂ ⇌ [Au(C₃H₄N₂)₂]⁺ + H₂O", "known_error": "Against 553 binding constants that were measured, or follow from measured constants, ωB97M-V's values with 12 outer waters were 2.5 powers of ten off on average (50% of their mean size), with a mean error of +1.8. The other methods' average misses were: PBE0-D3(BJ) 3.3, r²SCAN-D4 2.9, CCSD(T) 2.5 (on 131). Between like-charged cases that differ only in the ion or the ligand, the 2741 changes were off by 67% of their measured mean size, and 92% of the 1754 of a power of ten or more had the right sign. Within one oxidation state, the 2708 changes were off by 67% of their measured mean size, and 92% of the 1736 of a power of ten or more had the right sign. The check of ωB97M-V, whose marks were 2 powers of ten, 50% and 85%, was missed. For the 270 with a ligand that we class, like this one, as binding by one donor, the mean error was +0.3, with a standard deviation of 1.9. For the 8 with this case's charges, the mean error was +0.3, with a standard deviation of 1.5. For the 24 with this ligand, the mean error was +1.0, with a standard deviation of 1.2. Too few have this ion to give an error for those.", "scatter": "Independent searches of one solute's outer waters scatter by about 6 kJ/mol, which here is a standard deviation of about 1.5 in the value.", "log₁₀ K of binding": {"ωB97M-V": 10.0, "PBE0-D3(BJ)": 10.6, "r²SCAN-D4": 10.4, "CCSD(T)": 11.4}, "agreement": "The 4 methods agree in sign, and span 1.4, or 14% of ωB97M-V's value. They share the structures and the model of the water, whose errors aren't in that spread."}, {"model": "with no outer waters", "equation": "[Au(C₃H₄N₂)(H₂O)]⁺ + C₃H₄N₂ ⇌ [Au(C₃H₄N₂)₂]⁺ + H₂O", "known_error": "Against 553 binding constants that were measured, or follow from measured constants, ωB97M-V's values with no outer waters were 9.3 powers of ten off on average (185% of their mean size), with a mean error of +9.3. The other methods' average misses were: PBE0-D3(BJ) 10.0, r²SCAN-D4 10.1, LC-ωPBE-D3(BJ) 10.4, CCSD(T) 9.1 (on 188). Between like-charged cases that differ only in the ion or the ligand, the 2741 changes were off by 121% of their measured mean size, and 93% of the 1754 of a power of ten or more had the right sign. Within one oxidation state, the 2708 changes were off by 120% of their measured mean size, and 93% of the 1736 of a power of ten or more had the right sign. The check of ωB97M-V, whose marks were 2 powers of ten, 50% and 85%, was missed. For the 270 with a ligand that we class, like this one, as binding by one donor, the mean error was +6.9, with a standard deviation of 5.1. For the 8 with this case's charges, the mean error was +3.2, with a standard deviation of 1.3. For the 24 with this ligand, the mean error was +1.2, with a standard deviation of 1.1. Too few have this ion to give an error for those.", "log₁₀ K of binding": {"ωB97M-V": 10.8, "PBE0-D3(BJ)": 12.1, "r²SCAN-D4": 11.8, "LC-ωPBE-D3(BJ)": 12.3, "CCSD(T)": 12.3}, "agreement": "The 5 methods agree in sign, and span 1.5, or 14% of ωB97M-V's value. They share the structures and the model of the water, whose errors aren't in that spread.", "in_another_continuum": {"ωB97M-V in C-PCM": 12.9}}], "free_energy's_parts_kJ_per_mol": {"ωB97M-V energy in a vacuum": -137.3, "ωB97M-V SMD solvation": 55.6, "B3LYP-D4 nuclear motion, with spin and symmetry": 19.8, "total with no outer waters": -61.9, "ωB97M-V change to the model with outer waters": 4.9, "total with 12 outer waters": -56.9}, "second_search": {"about": "The species were searched again, with twice the starts and other random numbers, and their outer waters once more. The record's other values are the first search's.", "equation": "[Au(C₃H₄N₂)(H₂O)]⁺ + C₃H₄N₂ ⇌ [Au(C₃H₄N₂)₂]⁺ + H₂O", "ωB97M-V's log₁₀ K of binding": {"with 12 outer waters": 10.4, "with no outer waters": 11.0}, "ωB97M-V_free_energy_above_the_first_search's_form_with_no_outer_waters_kJ_per_mol": {"[Au(C₃H₄N₂)(H₂O)]⁺": 0.0, "C₃H₄N₂": 0.0, "[Au(C₃H₄N₂)₂]⁺": -0.6}}, "species": [{"species": "[Au(C₃H₄N₂)(H₂O)]⁺", "spin": "singlet", "coordination_number": 2, "shape": "linear", "opposite_each_other": ["H₂O and ring N of C₃H₄N₂"], "bonds_to_the_centre": [{"donor": "ring N of C₃H₄N₂", "B3LYP-D4_lengths_Å": [2.007], "ωB97M-V_bond_orders": [0.47]}, {"donor": "H₂O", "B3LYP-D4_lengths_Å": [2.089], "ωB97M-V_bond_orders": [0.28]}], "ωB97M-V_charges_e": {"Au": 0.53, "C₃H₄N₂": 0.29, "H₂O": 0.18}, "the_ligands'_movable_protons_are_on": {"ring N": 1}, "most_positive_proton": {"on": "O", "ωB97M-V_charge_e": 0.453, "B3LYP-D4_bond_length_Å": 0.974}, "ωB97M-V_levels_eV": {"highest filled": -9.497, "lowest empty": 0.665}, "ωB97M-V_dipole_D": 2.06, "ωB97M-V_SMD_solvation_energy_kJ_per_mol": -244.1, "CCSD_T1_diagnostic": 0.0128, "B3LYP-D4_zero_point_energy_kJ_per_mol": 260.2, "symmetry_number": 1, "searched": {"relaxations by the learned potential": 176, "constitutions ranked by DFT": 5, "forms that DFT began to relax": 8}, "its_clusters_with_outer_waters": [{"hydrogen_bonds_given_to_the_outer_waters": 3, "hydrogen_bonds_taken_from_them": 1, "ωB97M-V_charge_on_them_e": 0.25, "B3LYP-D4_bonds_to_the_centre_Å": {"ring N of C₃H₄N₂": [2.01], "H₂O": [2.064]}, "ωB97M-V_chemical_potential_less_that_with_no_outer_waters_kJ_per_mol": 3.1}]}, {"species": "C₃H₄N₂", "spin": "singlet", "the_ligands'_movable_protons_are_on": {"ring N": 1}, "most_positive_proton": {"on": "N", "ωB97M-V_charge_e": 0.364, "B3LYP-D4_bond_length_Å": 1.018}, "ωB97M-V_most_negative_donor's_charge_e": -0.49, "ωB97M-V_levels_eV": {"highest filled": -8.855, "lowest empty": 1.302}, "ωB97M-V_dipole_D": 5.42, "ωB97M-V_SMD_solvation_energy_kJ_per_mol": -39.2, "CCSD_T1_diagnostic": 0.0121, "B3LYP-D4_zero_point_energy_kJ_per_mol": 186.9, "symmetry_number": 1, "searched": {"relaxations by the learned potential": 132, "constitutions ranked by DFT": 1, "forms that DFT began to relax": 1}, "its_clusters_with_outer_waters": [{"hydrogen_bonds_given_to_the_outer_waters": 1, "hydrogen_bonds_taken_from_them": 1, "ωB97M-V_charge_on_them_e": -0.06, "ωB97M-V_chemical_potential_less_that_with_no_outer_waters_kJ_per_mol": 12.3}, {"hydrogen_bonds_given_to_the_outer_waters": 1, "hydrogen_bonds_taken_from_them": 2, "ωB97M-V_charge_on_them_e": -0.07, "ωB97M-V_chemical_potential_less_that_with_no_outer_waters_kJ_per_mol": 14.3}, {"hydrogen_bonds_given_to_the_outer_waters": 1, "hydrogen_bonds_taken_from_them": 2, "ωB97M-V_charge_on_them_e": -0.08, "ωB97M-V_chemical_potential_less_that_with_no_outer_waters_kJ_per_mol": 11.4}]}, {"species": "[Au(C₃H₄N₂)₂]⁺", "spin": "singlet", "coordination_number": 2, "shape": "linear", "bonds_to_the_centre": [{"donor": "ring N of C₃H₄N₂", "B3LYP-D4_lengths_Å": [2.03, 2.03], "ωB97M-V_bond_orders": [0.4, 0.4]}], "ωB97M-V_charges_e": {"Au": 0.48, "C₃H₄N₂, on average": 0.26}, "the_ligands'_movable_protons_are_on": {"ring N": 2}, "most_positive_proton": {"on": "N", "ωB97M-V_charge_e": 0.38, "B3LYP-D4_bond_length_Å": 1.019}, "ωB97M-V_levels_eV": {"highest filled": -9.435, "lowest empty": 1.061}, "ωB97M-V_dipole_D": 2.74, "ωB97M-V_SMD_solvation_energy_kJ_per_mol": -196.9, "CCSD_T1_diagnostic": 0.0127, "B3LYP-D4_zero_point_energy_kJ_per_mol": 387.0, "symmetry_number": 2, "searched": {"relaxations by the learned potential": 220, "constitutions ranked by DFT": 3, "forms that DFT began to relax": 8}, "B3LYP-D4_harmonic_wavenumbers_cm⁻¹": "14 43 43 156 157 239 252 252 288 620 621 655 656 686 689 760 762 857 858 893 894 930 930 972 973 1081 1081 1099 1100 1142 1143 1212 1213 1285 1286 1372 1372 1463 1464 1543 1545 1586 1586 3280 3280 3292 3292 3298 3298 3592 3593", "B3LYP-D4_atoms_Å": "Au 0.000 0.000 0.000; C 1.413 1.241 -3.768; C 1.021 1.482 -2.478; N 0.661 0.275 -1.900; C 0.833 -0.674 -2.819; N 1.285 -0.117 -3.955; H 1.765 1.904 -4.554; H 0.970 2.420 -1.932; H 0.641 -1.737 -2.690; C 0.142 -0.497 3.019; C -0.677 -0.627 4.110; N -1.962 -0.475 3.638; C -1.919 -0.262 2.312; N -0.650 -0.270 1.904; H 1.225 -0.550 2.954; H -0.462 -0.810 5.159; H -2.795 -0.109 1.686; H 1.498 -0.627 -4.812; H -2.813 -0.514 4.197", "its_clusters_with_outer_waters": [{"hydrogen_bonds_given_to_the_outer_waters": 2, "hydrogen_bonds_taken_from_them": 0, "ωB97M-V_charge_on_them_e": 0.12, "B3LYP-D4_bonds_to_the_centre_Å": {"ring N of C₃H₄N₂": [2.027, 2.029]}, "ωB97M-V_chemical_potential_less_that_with_no_outer_waters_kJ_per_mol": 11.6}], "the_first_cluster's_B3LYP-D4_atoms_Å": "Au 0.000 0.000 0.000; C 1.796 -1.527 -3.502; C 1.789 -1.322 -2.145; N 0.660 -0.586 -1.826; C 0.002 -0.359 -2.965; N 0.667 -0.912 -3.990; H 2.498 -2.047 -4.148; H 2.499 -1.643 -1.389; H -0.933 0.185 -3.067; C -0.184 0.591 3.026; C -1.127 0.967 3.950; N -2.294 1.169 3.250; C -2.063 0.922 1.953; N -0.787 0.567 1.780; H 0.864 0.341 3.163; H -1.064 1.104 5.026; H -2.817 0.995 1.174; H 0.340 -0.860 -4.971; H -3.233 1.417 3.625; O -2.402 -2.574 -5.339; H -1.810 -1.946 -5.807; H -1.801 -3.133 -4.793; O -5.721 -0.367 2.124; H -5.774 -0.066 1.187; H -4.981 -1.012 2.098; O -0.777 -0.527 -6.370; H -0.537 -0.305 -7.282; H -1.332 0.223 -6.032; O -2.886 -4.595 0.564; H -2.390 -5.122 1.210; H -3.158 -3.779 1.048; O -3.534 -2.086 1.584; H -3.373 -1.639 0.723; H -2.783 -1.827 2.140; O -3.093 -1.034 -1.044; H -2.480 -0.297 -0.882; H -2.497 -1.815 -1.193; O -3.720 -0.674 -3.828; H -3.267 -1.421 -4.293; H -3.512 -0.789 -2.877; O -2.391 1.304 -5.157; H -2.882 0.652 -4.591; H -1.877 1.842 -4.536; O -1.447 -3.195 -1.263; H -0.639 -2.894 -0.818; H -1.892 -3.801 -0.615; O -4.978 1.549 3.917; H -5.303 0.895 3.242; H -5.361 2.399 3.654; O -5.635 0.181 -0.617; H -5.489 1.104 -0.874; H -4.794 -0.274 -0.830; O -0.772 -4.145 -3.743; H 0.157 -3.898 -3.869; H -0.991 -3.837 -2.829"}], "run_times": ["a search by a learned potential (OrbMol-v2, with a cheap continuum), with single points and forces by B3LYP-D4 in C-PCM water in PySCF (16 atoms): 229 s on 8 vCPUs (AMD EPYC).", "relaxation of the likeliest forms by B3LYP-D4 in C-PCM water, in PySCF, 5 runs (13 to 22 atoms): 95 to 419 s each on 8 vCPUs (AMD EPYC, Intel Xeon).", "a search by a learned potential (OrbMol-v2, with a cheap continuum), with single points by B3LYP-D4 in C-PCM water in PySCF, 2 runs (3 to 9 atoms): 18 to 55 s each on 8 vCPUs (AMD EPYC).", "relaxation of the likeliest forms by B3LYP-D4 in C-PCM water, in PySCF, 3 runs (3 to 9 atoms): 17 to 33 s each on 4 vCPUs (AMD EPYC).", "vibrations by B3LYP-D4 in C-PCM water, in PySCF, 5 runs (3 to 13 atoms): 5 to 466 s each on 4 vCPUs (AMD EPYC, Intel Xeon).", "def2-TZVPD single points in PySCF, in four functionals in SMD water, and in ωB97M-V also in C-PCM and a vacuum, 10 runs (3 to 19 atoms): 11 to 715 s each on 4 vCPUs (AMD EPYC, Intel Xeon).", "a search for forms with more bound waters by a learned potential (OrbMol-v2, with a cheap continuum), with single points by B3LYP-D4 in C-PCM water in PySCF, 4 runs (16 to 22 atoms): 35 to 91 s each on 8 vCPUs (AMD EPYC).", "a search of outer waters by a learned potential (OrbMol-v2, with a cheap continuum), 8 runs (45 to 55 atoms): 503 to 986 s each on 32 vCPUs (AMD EPYC, Intel Xeon).", "relaxation with outer waters by B3LYP-D4 in C-PCM water, in PySCF, 8 runs (45 to 55 atoms): 362 to 2,019 s each on 16 vCPUs (AMD EPYC, Intel Xeon).", "vibrations with outer waters by B3LYP-D4 in C-PCM water, in PySCF, 12 runs (45 to 55 atoms): 1,080 to 3,854 s each on 32 vCPUs (AMD EPYC, Intel Xeon).", "def2-TZVPD single points in PySCF, in three functionals in SMD water, 6 runs (45 to 49 atoms): 519 to 917 s each on 16 vCPUs (AMD EPYC, Intel Xeon).", "a search by a learned potential (OrbMol-v2, with a cheap continuum), with single points and forces by B3LYP-D4 in C-PCM water in PySCF, 4 runs (9 to 22 atoms): 56 to 594 s each on 16 vCPUs (AMD EPYC, Intel Xeon).", "vibrations by B3LYP-D4 in C-PCM water, in PySCF, 2 runs (19 atoms): 308 to 363 s each on 16 vCPUs (AMD EPYC, Intel Xeon).", "def2-TZVPD single points in PySCF, in three functionals in SMD water, 2 runs (55 atoms): 669 to 1,017 s each on 32 vCPUs (AMD EPYC)."]}